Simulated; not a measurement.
{"property": "adsorption energy", "adsorbate": "SiMe3(NMe2)", "adsorbate_name": "(dimethylamino)trimethylsilane", "adsorbate_formula": "C5H15NSi", "surface": "bare Mo(110)", "series": ["Adsorption of trimethylsilyl compounds, Me3SiX, on bare Mo(110), changing the group X", "Adsorption of SiMe3(NMe2) on the close-packed faces of bare metals, changing the metal", "Adsorption of SiMe3(NMe2) on the metals, nitrides and oxides that meet in selective deposition, changing the surface"], "definition": "The energy of the slab with one adsorbate, less those of the relaxed clean slab and the free adsorbate, so that a negative one means binding. It has no zero-point, thermal or spin–orbit term.", "method": "Plane-wave PAW DFT, with a dipole correction and Gaussian smearing of 0.2 eV, extrapolated to none. r²SCAN+rVV10 relaxed the slabs at a cutoff of 570 eV with a Γ-centred 3×3 mesh. rev-vdW-DF2 and vdW-DF2 each relaxed the lowest structure and its references again, with no search of its own (so a looser form may be lower in it) and with the slab scaled to its own lattice, at 510 eV (570 for vdW-DF2). The free adsorbate is in a box, at Γ with 0.01 eV of smearing, relaxed from a conformer that the learned potential OrbMol chose. The DFT code's cutoffs are the middle of a smooth edge, and its single points have its search for lower electronic states. The slab's runs have no spin.", "slab": "The slab was cut from the bulk crystal, with 4 atomic layers. The lowest 2 are held at the bulk's places. Its cell has 64 Mo, and one adsorbate on one side, which is 0.89 per nm².", "search": "The learned potential PET-MAD with D3 and another learned potential proposed poses from 240 starts and 48 further moves. DFT took a few steps in 10 trials, and went on to relax 4. The search was for the whole molecule, and didn't look for its reactions, whose products may lie much lower. Starts were put in contact, so a barrier may lie between the gas and a structure here.", "known_errors": "Against 16 measured energies of NH₃ and small organic molecules on Cu, Ag, Au and Pt, r²SCAN+rVV10 failed our check. It missed them by 0.22 eV on average (31% of their mean), always binding too strongly, and changes between like cases by 0.22 eV (42%). The other methods' errors in the energies were 11% in rev-vdW-DF2, 34% in vdW-DF2 and 55% in RPBE (4 cases). None of those adsorbates had Si. Against the RPA on its own structures, on Cu, Ru, Mo and TiN, r²SCAN+rVV10 bound molecules more strongly by 0.42 eV on average (44%, in 38 cases), and atoms and radicals by 0.45 eV (12%, in 17). rev-vdW-DF2 did so by 21% and 13%. In 70 random cases, two searches that were at least as thorough as this one differed by over 0.05 eV in five (by up to 1.2 eV, or about 50%), and in a sixth only one of them found a minimum with the molecule whole. So a lower structure is missed in a few per cent or more. In 25 cases, 1.3 to 2 times the area moved the energy by 0.02 eV on average (1%), and 0.19 at most. On ten metallic faces two more held layers moved CO's and O's energies by 0.06 eV on average (2%), and by 0.13 at most.", "adsorption_energy_eV": {"r²SCAN+rVV10": -1.33, "rev-vdW-DF2": -1.11, "vdW-DF2": -0.65}, "agreement": "The 3 functionals agree on the sign. They span 0.68 eV, or 51% of r²SCAN+rVV10's value.", "lower_product_from_another_start": {"about": "So in r²SCAN+rVV10 the whole adsorbate is at best metastable. The barrier to this wasn't calculated and may be high, and other products may lie lower.", "binding": "It is split into C4H12NSi (bonded to the surface's Mo) and CH3 (bonded to the surface's Mo). Within the adsorbate 1 Si–C bond opened.", "energy_from_the_same_zero_eV": {"r²SCAN+rVV10": -2.39, "rev-vdW-DF2": -2.08, "vdW-DF2": -1.2}}, "log10_of_the_desorption_rate_per_s": {"about": "Only an estimate, which takes the binding energy for the barrier. Its prefactor of 1e16 per second is assumed, and could be off by two or three powers of ten. Each 0.1 eV of error in the energy is about another, and r²SCAN+rVV10 mostly binds too strongly, so the true rate is probably higher, and may lie outside the range. A reaction may come first.", "150 °C": {"r²SCAN+rVV10": 0, "range_over_the_functionals": [0, 8]}, "300 °C": {"r²SCAN+rVV10": 4, "range_over_the_functionals": [4, 10]}}, "in_r²SCAN+rVV10": {"geometry": {"about": "A bond here is a distance within 0.4 Å of the sum of two covalent radii, or 0.3 Å with H.", "binding": "Its N is bonded to 1 Mo of the surface.", "bonds_to_the_surface": {"adsorbate N (which had bonds to 2 C and 1 Si) to surface Mo": {"ang": [2.43], "bond_index_ICOBI": [0.29]}}, "height_of_its_lowest_N_over_the_outermost_Mo_ang": 2.52, "its_most_changed_bonds_free_and_adsorbed_ang": {"Si–N": [[1.735, 1.822]], "C–N": [[1.449, 1.48], [1.449, 1.479]], "C–H": [[1.092, 1.105], [1.096, 1.109], [1.096, 1.109], [1.092, 1.104]]}, "angles_free_and_adsorbed_deg": {"at its bonded N": [[111.6, 120.0, 120.1], [106.3, 109.3, 109.4]]}, "largest_move_in_the_slab_but_for_H_ang": {"Mo": 0.13}, "shortest_distance_to_its_periodic_images_ang": 5.38}, "parts_of_the_energy_eV": {"straining_the_slab": 0.11, "straining_the_adsorbate": 0.33, "between_its_periodic_images_without_the_slab": -0.01, "joining_the_two_in_those_shapes": -1.76}, "rVV10's_term_within_the_whole_eV": -0.72, "bader_charges_e": {"net_on_the_adsorbate's_atoms": -0.11, "at_its_closest_bonds_before_and_after": {"adsorbate N (which had bonds to 2 C and 1 Si)": [-1.51, -1.44], "surface Mo": [-0.07, 0.16]}}, "dipole_of_the_free_adsorbate_debye": 0.21, "work_function_clean_and_covered_eV": [4.74, 3.31], "d_band_centre_of_the_clean_site_from_the_fermi_level_eV": {"Mo": -0.22}, "other_relaxed_structures": [{"binding": "Its N is bonded to 1 Mo of the surface.", "closest_bonds": ["adsorbate N (which had bonds to 2 C and 1 Si) to surface Mo, 2.45 Å"], "energy_from_the_same_zero_eV": -1.28}, {"binding": "Its N is bonded to 1 Mo of the surface.", "closest_bonds": ["adsorbate N (which had bonds to 2 C and 1 Si) to surface Mo, 2.47 Å"], "energy_from_the_same_zero_eV": -1.25}], "structure": {"about": "In Å, from the slab's nearest atom, with z along the outward normal.", "cell_ang": [[10.891, 0.0, 0.0], [-3.63, 10.268, 0.0], [0.0, 0.0, 28.0]], "adsorbate": ["Si 1.81 -3.21 3.54", "C 1.74 -5.05 3.27", "H 2.33 -5.38 2.39", "H 2.22 -5.54 4.12", "H 0.73 -5.46 3.18", "C 3.52 -2.54 3.23", "H 4.15 -2.82 4.08", "H 3.57 -1.46 3.12", "H 4.00 -3.01 2.36", "C 1.39 -2.89 5.35", "H 1.45 -1.84 5.62", "H 2.13 -3.42 5.95", "H 0.41 -3.27 5.64", "C -0.78 -2.84 2.88", "N 0.57 -2.34 2.53", "C 0.58 -0.90 2.87", "H -0.88 -3.90 2.67", "H -1.55 -2.28 2.30", "H -1.03 -2.65 3.93", "H 1.55 -0.46 2.67", "H 0.31 -0.73 3.92", "H -0.20 -0.37 2.29"], "nearest_atoms_of_the_slab": ["Mo 0.00 0.00 0.00", "Mo -1.83 -2.59 0.00", "Mo 3.63 -2.57 0.03", "Mo 1.80 -5.16 0.03", "Mo 0.92 -2.59 0.14", "Mo -0.92 -5.19 -0.02", "Mo 2.75 0.00 -0.02", "Mo 4.55 -5.17 -0.01", "Mo 6.36 -2.59 0.00", "Mo 2.73 -7.72 0.00", "Mo -2.74 -0.01 0.01"]}}, "as_the_other_functionals_relaxed_it": {"rev-vdW-DF2": {"lattice_longer_by_percent": 0.1, "bond_from_its_N_to_Mo_ang": 2.44}, "vdW-DF2": {"lattice_longer_by_percent": 2.7, "binding": "No atom of it is within bonding distance of the surface, and it has no ordinary hydrogen bond.", "distance_from_its_N_to_Mo_ang": 2.96}}, "orbital_levels_from_the_vacuum_eV": {"about": "An empty level within 1.2 eV of the vacuum is left out.", "r²SCAN+rVV10": {"free_adsorbate": {"highest_filled": -4.97}}}, "runs_below": "They are those on the slab with its adsorbate, and any that ran out of memory. The references' had like inputs, and are left out with their warnings. The first steps were stopped after six on purpose, which the DFT code can call a failure.", "run_times": ["relaxations with a learned potential, and not DFT (86 atoms): 44 s on one shared H100.", "search for poses with the learned potential PET-MAD-S 1.6.0 and D3 (86 atoms): 1,762 s on 16 vCPUs (AMD EPYC).", "r²SCAN+rVV10 first steps from several poses in the DFT code, 3 runs (86 atoms): 677 to 1,413 s each on 8 vCPUs (AMD EPYC).", "r²SCAN+rVV10 relaxation, 4 runs (86 atoms): 152 to 619 s each on 8 vCPUs (AMD EPYC).", "run in the DFT code that needed more memory, 2 runs: 310 to 381 s each on 8 vCPUs (AMD EPYC).", "r²SCAN+rVV10 single point (86 atoms): 298 s on 16 vCPUs (AMD EPYC).", "r²SCAN+rVV10 single point, 3 runs (86 atoms): 289 to 739 s each on 8 vCPUs (AMD EPYC, Intel Xeon).", "rev-vdW-DF2 relaxation, 2 runs (86 atoms): 475 to 841 s each on 8 vCPUs (AMD EPYC).", "rev-vdW-DF2 single point, 2 runs (86 atoms): 101 to 156 s each on 8 vCPUs (AMD EPYC, Intel Xeon).", "vdW-DF2 relaxation, 2 runs (86 atoms): 1,177 to 1,790 s each on 8 vCPUs (AMD EPYC).", "vdW-DF2 single point, 2 runs (86 atoms): 54 to 77 s each on 16 vCPUs (AMD EPYC)."]}